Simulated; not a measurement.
{"conductor": "NiAl (CsCl type)", "boundary": "Σ9 (221)[1-10] symmetric tilt boundary", "disorientation_deg": 38.9, "guest": "Zn in place of Ni", "series": ["The resistance that guests add to the Σ9 (221)[1-10] symmetric tilt boundary of NiAl (CsCl type)", "The resistance that Zn adds to conductors' grain boundaries"], "method": "Landauer transmission at zero bias between two semi-infinite perfect crystals, from plane-wave PAW DFT in our DFT code, in r²SCAN, PBEsol and LAK (the meta-GGA of Lebeda, Aschebrock and Kümmel), all on one structure. The junction's potential comes from a slab of 102 atoms, with about 15 Å or more of each crystal, k-points that span 38 Å or more, a Gaussian smearing of 0.1 eV and no search for lower electronic states. Each crystal's potential comes from a bulk run of its own. The plane waves fade out smoothly around 480 eV in r²SCAN, 360 eV in PBEsol and 570 eV in LAK. The conductance per area, G, is averaged over the electrons' energies at 300 K, with the atoms at rest, and is summed over 662 inequivalent k-points in r²SCAN, which the program refined. With G₁ and G₂ the perfect crystals' ballistic conductances, the specific resistance is 1/G − (1/G₁ + 1/G₂)/2, a formula that takes the arriving electrons' directions to be randomised. 1 fΩ m² is 10⁻¹⁵ Ω m². Those sizes and methods are of the cell with 4.06 guests per nm². The clean boundary has the same cutoffs, in its own repeat.", "structure_found_by": "The clean boundary is flat, ordered and at 0 K. 5,180 trials on interatomic potentials, ranked by the learned potential PET-MAD, proposed its forms, at the crystal's own composition. r²SCAN relaxed the best in a periodic bicrystal, whose boundaries are about 14 Å apart, and this is the lowest that ended soundly, or the simplest that ties with it. It was then set between two perfect crystals at r²SCAN's lattice, which were held at the offset of that bicrystal's grains, and r²SCAN relaxed the 20 Å between them again, in a slab with about 7 Å or more of each. At 1.35 guests per nm², a learned potential proposed the guest's sites, r²SCAN relaxed 6 of them, and the lowest sound one was taken. Each denser cell starts from that site in a smaller repeat, with no new search, so it needn't be the lowest form at its coverage, and whether it would form wasn't calculated. Every cell was relaxed as a bicrystal with guests at one of its two boundaries, whose grains could part and slide, and then between perfect crystals as the clean one was. The guests are an ordered array, and not a random one. The dilute guest had no moment over 0.1 μB, so no cell has spin.", "tests": "On 15 ordered grain boundaries in 11 conductors, 25 Å of each crystal in the slab changed the resistance by at most 0.5%. Relaxing a region about 10 Å thicker around each of those boundaries changed its resistance by at most 2%. As a second code, SIESTA with TBtrans repeated 200 of our smaller ordered boundaries in PBEsol, on the same structures and by the same formula. Of those, 95 had a guest, and 183 were drawn at random. It gave no result on 2 more. Our DFT code's whole resistance differed from SIESTA's by a median 1.3%, and by at most 20%. In seven null tests, in which the guest was the host's own atom in a shaken supercell, the resistance came within 1.5% of the clean boundary's, and our margin for a real change is twice that. Without the refined run, what the guests add in the main method moved by a median 0.2% of the clean boundary's resistance, and by at most 3%, in 51 cells of 19 cases. A null test at copper's coherent twin was then 3.6% off, so without that run the margin is 7% at a boundary that reflects under a tenth.", "lab_check": "We found no usable measurement of what a known amount of an impurity adds to a boundary's resistance. On elemental metals' clean boundaries this method missed its lab check, as in earlier studies, since real polycrystals resisted up to several times as much.", "doubts": ["Some of these results are doubtful; see the notes after them."], "the_dilute_site": {"about": "In r²SCAN, PBEsol and RPBE, on r²SCAN's structures, scaled to each method's lattice, at a fixed length and at 0 K. A negative energy favours the boundary over the guest's lowest such site in the bulk. In 20 tests, twice the area moved such an energy by about 0.04 eV on average (3 to 6% of the mean size), and by 0.2 eV at most. The lab check above isn't of these energies.", "sort": "in place of Ni", "distance_from_the_boundary's_plane_A": 1.36, "segregation_energy_eV": {"r²SCAN": -0.81, "PBEsol": -0.76, "RPBE": -0.72}}, "by_coverage": [{"guests_per_nm2": 1.35, "guests'_spacing_along_their_rows_and_between_those_A": [8.6, 8.6], "doubts": ["Some of these results are doubtful; see the notes after them."], "results": {"r²SCAN": {"specific_resistance_fOhm_m2": 1.05, "conductance_per_fOhm_m2": 0.5016, "perfect_crystal's_ballistic_conductance_per_fOhm_m2": 1.06, "percent_of_channels_reflected": 52.6, "program's_estimate_of_the_k_sum's_error_in_the_conductance_percent": 0.7}, "PBEsol": {"specific_resistance_fOhm_m2": 1.0, "conductance_per_fOhm_m2": 0.5147, "perfect_crystal's_ballistic_conductance_per_fOhm_m2": 1.06, "percent_of_channels_reflected": 51.6, "program's_estimate_of_the_k_sum's_error_in_the_conductance_percent": 0.6}, "LAK": {"specific_resistance_fOhm_m2": 1.11, "conductance_per_fOhm_m2": 0.4872, "perfect_crystal's_ballistic_conductance_per_fOhm_m2": 1.06, "percent_of_channels_reflected": 54.0, "program's_estimate_of_the_k_sum's_error_in_the_conductance_percent": 0.8}}, "clean_boundary's_specific_resistance_fOhm_m2": {"r²SCAN": 1.11, "PBEsol": 1.06, "LAK": 1.18}, "added_resistance_fOhm_m2": {"r²SCAN": -0.06, "PBEsol": -0.06, "LAK": -0.07}, "added_as_percent_of_the_clean": {"r²SCAN": -6, "PBEsol": -6, "LAK": -6}, "agreement": "All 3 methods with a value have it lower the resistance, by 6%.", "in_r²SCAN": {"guest's_neighbours_within_1.25_times_its_shortest_bonds_A": {"Ni": [2.39, 2.46, 2.59, 2.59], "Al": [2.48, 2.51, 2.66, 2.67, 2.73, 2.73, 2.84]}, "widening_over_the_clean_boundary_A": 0.05, "grains'_slide_from_the_start_A": 0.03, "largest_change_in_a_distance_under_3.5_A_from_the_start_A": 0.01, "guest's_Bader_charge_e": -0.91}, "notes_on_the_results": {"doubts": ["In r²SCAN and PBEsol and LAK this cell or the clean one lacks the second, refined self-consistent run, so their difference is less sure."]}}, {"guests_per_nm2": 4.06, "guests'_spacing_along_their_rows_and_between_those_A": [4.0, 6.1], "doubts": ["Some of these results are doubtful; see the notes after them."], "results": {"r²SCAN": {"specific_resistance_fOhm_m2": 1.01, "conductance_per_fOhm_m2": 0.5113, "perfect_crystal's_ballistic_conductance_per_fOhm_m2": 1.06, "percent_of_channels_reflected": 51.7, "program's_estimate_of_the_k_sum's_error_in_the_conductance_percent": 0.7}, "PBEsol": {"specific_resistance_fOhm_m2": 0.968, "conductance_per_fOhm_m2": 0.5236, "perfect_crystal's_ballistic_conductance_per_fOhm_m2": 1.06, "percent_of_channels_reflected": 50.7, "program's_estimate_of_the_k_sum's_error_in_the_conductance_percent": 0.7}, "LAK": {"specific_resistance_fOhm_m2": 1.06, "conductance_per_fOhm_m2": 0.4995, "perfect_crystal's_ballistic_conductance_per_fOhm_m2": 1.06, "percent_of_channels_reflected": 52.8, "program's_estimate_of_the_k_sum's_error_in_the_conductance_percent": 0.6}}, "clean_boundary's_specific_resistance_fOhm_m2": {"r²SCAN": 1.11, "PBEsol": 1.06, "LAK": 1.18}, "added_resistance_fOhm_m2": {"r²SCAN": -0.1, "PBEsol": -0.09, "LAK": -0.12}, "added_as_percent_of_the_clean": {"r²SCAN": -9, "PBEsol": -9, "LAK": -10}, "agreement": "All 3 methods with a value have it lower the resistance, by 9% to 10%.", "in_r²SCAN": {"guest's_neighbours_within_1.25_times_its_shortest_bonds_A": {"Ni": [2.42, 2.46, 2.59, 2.59], "Al": [2.5, 2.53, 2.7, 2.7, 2.75, 2.75, 2.83]}, "widening_over_the_clean_boundary_A": 0.17, "grains'_slide_from_the_start_A": 0.11, "largest_change_in_a_distance_under_3.5_A_from_the_start_A": 0.13, "guest's_Bader_charge_e": -0.82}, "notes_on_the_results": {"doubts": ["In r²SCAN and PBEsol and LAK this cell or the clean one lacks the second, refined self-consistent run, so their difference is less sure."]}}], "the_boundary": {"about": "In r²SCAN, for the clean boundary in the periodic bicrystal. A bond joins unlike atoms within 3.1 Å. An atom is disturbed if its neighbours lie, as a root mean square, over a tenth of the shortest bond from their places in either grain.", "lattice_constants_A": [2.864, 2.864, 2.864], "energy_J_m2": 1.198, "excess_volume_A3_per_A2": 0.5, "repeat's_area_A2": 24.6, "the_boundary's_plane_is": "no mirror or glide plane", "disturbed_atoms_per_nm2": 61.0, "net_bonds_missing_per_nm2": 24.4, "shortest_distances_A": {"bicrystal": {"Al–Al": 2.65, "Al–Ni": 2.34, "Ni–Ni": 2.4}, "bulk": {"Al–Al": 2.86, "Al–Ni": 2.48, "Ni–Ni": 2.86}}}, "structure_at_4.06_guests_per_nm2": {"guest's_place_among_the_atoms_between_counted_from_0": 22, "repeat_in_the_plane_A": [[4.05, 0.0, 0.0], [2.025, 6.075, 0.0]], "lower_crystal": {"fills_the_heights_below_A": 4.284, "vectors_A": [[4.05, 0.0, 0.0], [-2.025, 6.075, 0.0], [0.0, -2.7, 0.9546]], "atoms_A": [["Ni", 2.025, 4.859, 4.522], ["Al", 2.025, 4.184, 6.909]]}, "atoms_between_A": [["Ni", 2.025, 4.861, 4.525], ["Al", 4.05, 3.512, 5.002], ["Ni", 2.025, 2.155, 5.47], ["Al", 4.05, 0.815, 5.963], ["Ni", 4.05, 5.548, 6.431], ["Al", 2.025, 4.186, 6.902], ["Ni", 4.05, 2.845, 7.395], ["Al", 2.025, 1.5, 7.86], ["Ni", 4.05, 0.128, 8.362], ["Al", 4.05, 4.851, 8.788], ["Ni", 2.025, 3.543, 9.306], ["Al", 4.049, 2.117, 9.791], ["Ni", 2.025, 0.74, 10.146], ["Al", 2.024, 5.603, 10.938], ["Ni", 4.049, 4.134, 11.081], ["Al", 2.024, 2.781, 11.617], ["Ni", 4.049, 1.812, 12.401], ["Ni", 2.024, 0.143, 12.487], ["Al", 4.049, 3.934, 13.508], ["Al", 2.024, 5.916, 13.704], ["Al", 2.024, 1.797, 14.193], ["Ni", 4.049, 5.661, 15.29], ["Zn", 2.024, 4.042, 15.364], ["Al", 4.049, 0.65, 16.255], ["Ni", 2.024, 1.966, 16.69], ["Al", 4.049, 3.393, 17.031], ["Ni", 2.024, 4.641, 17.705], ["Al", 4.049, 6.013, 18.034], ["Ni", 4.049, 1.339, 18.539], ["Al", 2.024, 2.653, 19.049], ["Ni", 4.049, 4.023, 19.505], ["Al", 2.024, 5.387, 19.994], ["Ni", 2.024, 0.652, 20.457], ["Al", 4.049, 1.997, 20.942], ["Ni", 2.024, 3.359, 21.416], ["Al", 4.049, 4.704, 21.892], ["Ni", 2.024, 6.045, 22.385], ["Al", 2.024, 1.326, 22.844], ["Ni", 4.049, 2.676, 23.319], ["Al", 2.024, 4.02, 23.807]], "upper_crystal": {"fills_the_heights_above_A": 24.041, "vectors_A": [[-4.05, 0.0, 0.0], [2.025, -6.075, 0.0], [0.0, 2.7, 0.9546]], "atoms_A": [["Ni", 4.049, 1.324, 18.552], ["Al", 4.049, 1.999, 20.939]]}}, "notes_on_the_results": {"doubts": ["Few or none of the search's random starts led straight to this form, so a lower one may well exist."]}, "run_times": ["r²SCAN relaxation between two leads, in our DFT code (70 atoms): 10 s on one H200.", "r²SCAN relaxation of a bicrystal and its third vector, in our DFT code (168 atoms): 13 s on one H100.", "r²SCAN relaxation of a bicrystal and its third vector, in our DFT code (168 atoms): 56 s on 32 vCPUs (AMD EPYC 9755).", "r²SCAN relaxation between two leads, in our DFT code, 2 runs (70 to 210 atoms): 48 to 275 s each on 32 vCPUs (AMD EPYC).", "r²SCAN transmission in our DFT code, 2 runs (102 to 306 atoms): 62 to 389 s each on one H100.", "PBEsol transmission in our DFT code, 2 runs (102 to 306 atoms): 57 to 362 s each on one H100.", "LAK transmission in our DFT code, 2 runs (102 to 306 atoms): 70 to 385 s each on one H100.", "r²SCAN transmission in our DFT code (102 atoms): 524 s on 32 vCPUs (AMD EPYC 9755).", "PBEsol transmission in our DFT code (102 atoms): 582 s on 32 vCPUs (Intel Xeon).", "LAK transmission in our DFT code (102 atoms): 718 s on 32 vCPUs (Intel Xeon).", "r²SCAN relaxation of a bicrystal and its third vector, in our DFT code, 2 runs (56 atoms): 34 to 55 s each on 16 vCPUs (AMD EPYC, Intel Xeon 6975P-C)."]}